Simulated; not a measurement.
{"formula": "Mg5Nb3N8", "space_group": "R-3m", "property": "plasma frequency and Fermi velocity", "method": {"name": "r²SCAN", "program": "The DFT code and BoltzTraP2 26.3.1", "known_error": "In our tests on 28 metals, its plasma frequencies missed the measured ones by 13% in the median and were mostly too high, most of all in the magnets Fe and FeSn, at 1.7 and 2.6 times the measured."}, "notes": ["BoltzTraP2 interpolated the bands from 146 irreducible k-points. The sums over the Fermi surface are at 300 K, without spin–orbit coupling. The plasma frequency is Drude's, unscreened. All electrons are taken to have one mean free path λ, which isn't calculated. Correlations that make electrons heavier are left out."], "structure": {"cell": {"a": 6.163, "c": 15.16}, "sites": [["Mg", "3a", 0, 0, 0], ["Mg", "3b", 0, 0, 0.5], ["Mg", "9d", 0.5, 0, 0.5], ["Nb", "9e", 0.5, 0, 0], ["N", "6c", 0, 0, 0.2531], ["N", "18h", 0.1616, 0.8384, 0.5882]], "relaxed_in": "r²SCAN", "starting_structure": "a calculated one from the Alexandria database"}, "values": {"plasma_frequency_eV": 3.13, "rms_fermi_velocity_1e5_m_per_s": 4.71, "resistivity_times_mean_free_path_1e-16_ohm_m2": 24.4, "lowest_plasma_frequency_eV": 2.53, "highest_plasma_frequency_eV": 3.39, "resistivity_times_mean_free_path_along_best_axis_1e-16_ohm_m2": 21.6, "resistivity_times_mean_free_path_along_worst_axis_1e-16_ohm_m2": 32.9}, "ground_state": {"method": "r²SCAN", "program": "dft", "energy_above_hull_meV_per_atom": 43, "magnetic_order": "none"}, "notes_on_the_results": {"notes": ["The plasma frequency is 3.39 eV in the ab plane and 2.53 along c, with a root mean square of 3.13. On their own k-mesh, these sums have 0.17 states per eV and atom at the Fermi level.", "The resistivity times λ is 21.6 × 10⁻¹⁶ Ω m² in the ab plane and 32.9 along c, with a harmonic mean of 24.4."]}, "run_times": {"this_property": ["r²SCAN single point with band energies, 3 runs (16 atoms, 320 k-points): from 6 s (bands at 49 k-points) to 15 s (bands at 320 k-points) on 16 vCPUs (AMD EPYC), summing to 31 s.", "BoltzTraP2, band interpolation and Boltzmann transport, 2 runs (16 atoms, 3 bands): 2 s (49 irreducible k-points) and 3 s (146 irreducible k-points) on 4 vCPUs (AMD EPYC).", "Together these used 8.6 vCPU-minutes."]}}